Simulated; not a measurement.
{"formula": "Tl2PbSiO4", "space_group": "Pmn2_1", "property": "electric field gradients and quadrupole couplings", "method": {"name": "r²SCAN+rVV10", "program": "dft", "known_error": "In our tests on 74 crystals, 83 quadrupole couplings of various elements lay typically 10% from the measured ones, and within 25% four times in five, though small ones can be far off."}, "notes": ["The gradients are for atoms at rest. Vzz is the tensor's principal value of largest size. A coupling is the size of eQVzz/h, for the isotope's tabulated quadrupole moment Q (Stone, IAEA, INDC(NDS)-0833, 2021). A site's number counts its element's sites in the structure's order.", "Spin–orbit coupling is left out, which can move the gradients at and beside Tl and Pb. In our tests it moved some heavy elements' by next to nothing, and Bi's in Bi₂Se₃ by over half.", "We haven't compared a gradient at Tl and Pb with measurement, so the known error doesn't cover it.", "The remaining notes are on the crystal's structure and ground state.", "The gap in r²SCAN+rVV10 is typically 20 to 30% too narrow, by our tests.", "With spin–orbit coupling a gap in r²SCAN+rVV10 is usually too narrow, so it needn't be nearer the real one than the gap without."], "caution": "Some of these results are doubtful; see the notes after them.", "values": {"sites": {"Tl": {"Vzz_1e21_V_per_m2": -20.6, "asymmetry": 0.36}, "Pb": {"Vzz_1e21_V_per_m2": -23.8, "asymmetry": 0.1}, "Si": {"Vzz_1e21_V_per_m2": -1.97, "asymmetry": 0.9}, "O1": {"Vzz_1e21_V_per_m2": -5.04, "asymmetry": 0.65, "Vzz_axis": "along a", "isotope": "17O", "quadrupole_coupling_size_MHz": 3.12, "highest_NQR_line_MHz": 0.874}, "O2": {"Vzz_1e21_V_per_m2": -3.19, "asymmetry": 0.96, "Vzz_axis": "along a", "isotope": "17O", "quadrupole_coupling_size_MHz": 1.97, "highest_NQR_line_MHz": 0.525}, "O3": {"Vzz_1e21_V_per_m2": 4.35, "asymmetry": 0.9, "Vzz_axis": "towards a neighbouring Si", "isotope": "17O", "quadrupole_coupling_size_MHz": 2.69, "highest_NQR_line_MHz": 0.724}}}, "structure": {"cell": {"a": 7.597, "b": 7.57, "c": 5.151}, "sites": [["Tl", "4b", 0.2188, 0.1772, 0], ["Pb", "2a", 0, 0.6913, 0.0044], ["Si", "2a", 0, 0.4102, 0.4782], ["O", "2a", 0, 0.413, 0.1542], ["O", "2a", 0, 0.621, 0.5674], ["O", "4b", 0.1782, 0.3143, 0.5781]], "relaxed_in": "r²SCAN+rVV10", "starting_structure": "a calculated one from the Alexandria database"}, "ground_state": {"method": "r²SCAN+rVV10", "program": "dft", "energy_above_hull_meV_per_atom": 44, "magnetic_order": "none"}, "notes_on_the_results": {"notes": ["By Löwdin's projections, O1's p orbital along the axis of Vzz holds 1.77 electrons, and the two across it 1.64 each on average; O2's p orbital along the axis of Vzz holds 1.74 electrons, and the two across it 1.65 each on average; O3's p orbital along the axis of Vzz holds 1.62 electrons, and the two across it 1.75 each on average. These counts move charge from anions to cations, so they compare only between sites with like neighbours, and to about 0.03 electron. In our tests an imbalance of under 0.2 electron followed the gradient poorly.", "Where the asymmetry is near 1, Vzz's sign and axis say little."]}, "run_times": {"this_property": ["r²SCAN+rVV10 single point with electric field gradients (16 atoms, 128 k-points): 21 s on 4 vCPUs (AMD EPYC).", "r²SCAN+rVV10 single point (16 atoms, 128 k-points): 40 s on 4 vCPUs (AMD EPYC).", "Together these used 4.1 vCPU-minutes."]}}